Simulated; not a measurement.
{"formula": "Cr4Mn2Zn3N3", "space_group": "C2/c", "property": "relaxed structure and formation energy", "method": {"name": "r²SCAN", "program": "dft", "known_error": "On magnetic metals in our tests, it missed measured formation enthalpies by 0.08 eV per atom and volumes by 2% on average. Its competing phases and elements may have used any of our builds. Put on one zero, their energies agreed within 0.13 meV per atom in nine of ten, but about one magnetic run in fifty ended in another state."}, "notes": ["The hull is built from a list of measured and predicted phases of these elements, in the same method. Most of those were relaxed by a learned potential and then loosely by DFT, which in a few left the potential's cell as it was.", "In our tests the cohesive energies of 22 transition metals missed by 0.4 eV per atom on average, and a compound carries its elements' errors in proportion.", "The states at the Fermi level are averaged over about 0.1 eV.", "A label such as Cr1 counts that element's sites, in the structure's order.", "Our list of phases has no other structure of this formula, so none was compared.", "r²SCAN can give a metal moments that are too large, or that the real one lacks, and can choose the wrong order."], "structure": {"cell": {"a": 8.528, "b": 4.964, "c": 13.469, "beta": 102.2}, "sites": [["Cr", "8f", 0.1109, 0.0843, 0.0841], ["Cr", "8f", 0.223, 0.0831, 0.4159], ["Mn", "8f", 0.0513, 0.4175, 0.9067], ["Zn", "4e", 0, 0.9258, 0.25], ["Zn", "8f", 0.1704, 0.4125, 0.2506], ["N", "4c", 0.25, 0.25, 0], ["N", "8f", 0.0832, 0.2501, 0.5001]], "relaxed_in": "r²SCAN", "before_relaxation": {"source": "a calculated one from the Open Quantum Materials Database", "space_group": "C2/c", "cell": {"a": 8.577, "b": 4.976, "c": 12.953, "beta": 102.8}, "sites": [["Cr", "8f", 0.1098, 0.0827, 0.0768], ["Cr", "8f", 0.2246, 0.0827, 0.4234], ["Mn", "8f", 0.0529, 0.416, 0.9072], ["Zn", "4e", 0, 0.9429, 0.25], ["Zn", "8f", 0.1803, 0.4011, 0.2498], ["N", "4c", 0.25, 0.25, 0], ["N", "8f", 0.0814, 0.2549, 0.4997]]}}, "values": {"formation_energy_eV_per_atom": -0.416, "energy_above_hull_meV_per_atom": 67, "cohesive_energy_eV_per_atom": 3.68, "band_gap_eV": 0.0, "states_at_fermi_level_per_eV_per_atom": 0.29, "unenhanced_sommerfeld_coefficient_mJ_per_K2_per_mol_of_atoms": 0.69, "density_g_per_cm3": 6.63, "volume_Å3_per_atom": 11.61, "magnetic_order": "antiferromagnetic", "kind_of_order_is_decided_in_this_method": true, "net_moment_μB_per_formula_unit": 0.0, "dimensions_of_bonding": 3, "is_polar": false, "nearest_neighbours_Å": {"Cr–N": 1.98, "Mn–N": 2.05, "Mn–Zn": 2.66}, "neighbours": {"Cr1 and Cr2": "3 N at 1.98 to 1.99 Å, 3 Zn at 2.72 to 2.73 Å, 5 Cr at 2.76 to 2.86 Å and 4 Mn at 2.83 to 2.87 Å", "Mn": "3 N (1 at 2.05 and 2 at 2.06 Å), 3 Zn (2 at 2.66 and 1 at 2.68 Å), 8 Cr at 2.83 to 2.87 Å and 1 Mn at 2.95 Å", "Zn1 and Zn2": "2 Mn at 2.66 to 2.68 Å, 4 Cr at 2.72 to 2.73 Å and 6 Zn at 2.81 to 2.93 Å [anticuboctahedron]", "N1 and N2": "4 Cr at 1.98 to 1.99 Å and 2 Mn at 2.05 to 2.06 Å [NCr₄Mn₂ octahedron]"}, "lowest_mixture_of_other_formulas": [{"formula": "CrN", "space_group": "Fm-3m", "share_of_atoms": 0.5, "formation_energy_eV_per_atom": -0.862, "structure_is_from": "the Materials Project"}, {"formula": "CrZn2", "space_group": "P6_3/mmc", "share_of_atoms": 0.25, "formation_energy_eV_per_atom": -0.114, "structure_is_by_analogy": true}, {"formula": "Mn2Zn", "space_group": "I4/mmm", "share_of_atoms": 0.25, "formation_energy_eV_per_atom": -0.093, "structure_is_from": "our own calculations"}], "energy_above_that_mixture_meV_per_atom": 67}, "notes_on_the_results": {"notes": ["DFT reaches this structure both by itself and after a learned potential has taken the relaxation's first steps. No distortion of lower symmetry was looked for, except any that an order of spins or orbitals brings, so the crystal may be unstable against one.", "Through its 3 N, each Cr shares edges with 2 Cr and 1 Mn, and corners with 5 Cr (Cr–N–Cr 92 to 180°) and 4 Mn. Through its 3 N, Mn shares edges with 2 Cr and 1 Mn, and corners with 8 Cr and 1 Mn (Mn–N–Mn 180°). That count leaves out Zn.", "The formation energy is relative to antiferromagnetic bcc Cr, antiferromagnetic δ-Mn (lower in r²SCAN than its usual form), hcp Zn and N₂ molecules."]}, "run_times": {"relaxation_and_ground_state": ["The learned potential PET-OMat, first guess at the structure, which DFT may not use (24 atoms): 17 s on 4 vCPUs (Intel Xeon).", "r²SCAN single point, 2 runs (24 atoms, 36 k-points, spin-polarised): 57 to 62 s each on 4 vCPUs (Intel Xeon).", "r²SCAN single point, 71 runs: from 8 s (24 atoms, 120 k-points, spin-polarised, light settings) to 1.9 min (24 atoms, 363 k-points, spin-polarised) on 16 vCPUs, summing to 51 min.", "r²SCAN relaxation, 6 runs (spin-polarised): from 19 s (24 atoms, 64 k-points, 7 steps) to 3.9 min (24 atoms, 160 k-points, 13 steps) on 16 vCPUs, summing to 11 min.", "r²SCAN single point with band energies (24 atoms, 363 k-points, bands at 219 k-points, spin-polarised): 81 s on 16 vCPUs (AMD EPYC).", "Together these used 17 vCPU-hours."]}}